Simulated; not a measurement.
{"formula": "SrZnAl3", "space_group": "Cmcm", "property": "optical response and colour of a metal", "method": {"name": "r²SCAN", "program": "dft", "known_error": "In our tests on 21 metals, its reflectance near 633 nm missed the measured one by 4 percentage points in the median, but by 19 to 28 in copper, TiN and AuAl₂, and in an earlier test by 38 in VN."}, "notes": ["The spectrum is that of independent particles, without local fields or spin–orbit coupling. The free electrons' damping isn't calculated, but taken as 0.1 eV. The transitions between bands are smeared by 0.1 eV, and their lifetimes, which would smooth peaks and dips, are left out.", "A reflectance is a flat surface's at normal incidence, and the colour is that of its mirror reflection in daylight. They and ε are means over polarisations. The film is free-standing and has that mean ε, and the sunlight is AM1.5G. The sphere is far smaller than the wavelength, and a value for a range is a mean over photon energy.", "The lowest plasmon is taken as the first energy at which ε₁ rises through zero with an ε₂ under 2, or under 5 if that zero is sharp. The strongest peak of energy loss can lie far higher. Over 8 eV ε₁ often grazes zero, so the plasmon can be many eV wide, and another zero could have counted. Its energy hasn't been tested against measurement."], "structure": {"cell": {"a": 6.07, "b": 11.454, "c": 6.06}, "sites": [["Sr", "4c", 0, 0.2481, 0.25], ["Zn", "4c", 0, 0.6381, 0.25], ["Al", "4c", 0, 0.8622, 0.25], ["Al", "8e", 0.2589, 0, 0]], "relaxed_in": "r²SCAN", "starting_structure": "a calculated one from the Open Quantum Materials Database"}, "values": {"unscreened_plasma_energy_of_free_electrons_eV": 4.59, "least_unscreened_plasma_energy_over_polarisations_eV": 2.65, "polarisation_of_plasmon_and_onset": "along c", "lowest_plasmon_eV": 12.71, "interband_onset_eV": null, "reflectance_percent": {"450 nm": 60, "550 nm": 56, "633 nm": 58, "650 nm": 58}, "permittivity_at_633_nm": {"ε1": 3.4, "ε2": 29}, "interband_ε2": {"0.5 eV": 31, "0.75 eV": 32, "1 eV": 19, "1.25 eV": 18, "1.5 eV": 23, "2 eV": 28, "3 eV": 21, "5 eV": 4.4}, "colour_CIELAB": {"L*": 80, "a*": 3, "b*": -3, "C*": 4}, "sunlight_absorbed_by_an_opaque_piece_percent": 41, "daylight_through_a_10_nm_film_percent": 17, "width_of_hyperbolic_range_eV": 0.0, "absorption_of_a_small_sphere_in_water_um2_per_um3": {"400 to 700 nm": 10, "700 to 1350 nm": 5.2}, "mean_interband_ε2_from_800_to_2500_nm": 24}, "ground_state": {"method": "r²SCAN", "program": "dft", "energy_above_hull_meV_per_atom": 0, "magnetic_order": "none"}, "notes_on_the_results": {"notes": ["The free electrons' plasma energy is 4.59 eV (5.1 along a, 2.6 along b and 5.5 along c). The plasmon is given for light polarised along c, where the crystal conducts best. That polarisation's ε₁ first rises through zero at 1.22 eV, but with an ε₂ of 16 that is too damped to count as a plasmon. The lowest zero that is sharp, or has little loss, is the plasmon at 12.71 eV.", "Up to 8 eV, the mean ε₂ of the transitions between bands has a local peak of 29 at 1.9 eV. For light polarised along c, the ε₂ of the transitions between bands is already over 1 at 0.3 eV, the lowest energy that is looked at, so no onset is given. A clear window, in which it stays under 1 just above the plasmon, is looked for only where the plasmon lies under 5 eV.", "At 633 nm, by axis, ε is −0.12 + 29i along a, 10 + 29i along b and −0.06 + 29i along c. Depending on the polarisation, it reflects 60% along a, 56% along b and 59% along c, a contrast of 4 points.", "Between 0.5 and 5 eV, a small sphere of it in water absorbs with its most prominent peak at 1.18 eV, where its cross-section for each volume is 6.5 μm² per μm³ and ε is −3.2 + 15i for the polarisation that absorbs most. By 5 eV that cross-section has risen further, to 89. The sphere's plasmon needs ε₁ near −3.5 and a small ε₂.", "From 0.40 eV to 1.22 eV, ε₁ is negative for one polarisation and positive for another, and that is the widest of several such stretches. But to count as hyperbolic it has to be larger in size than ε₂ in both, and no such range is 0.05 eV wide. Within that stretch it comes nearest at 1.07 eV, where ε is −12 + 17i along a, 15 + 22i along b and −12 + 18i along c."]}, "run_times": {"this_property": ["r²SCAN single point with independent-particle optics (10 atoms, 300 k-points, 103 bands, k·p interpolation between the k-points): 60 s on 4 vCPUs (AMD EPYC)."]}}